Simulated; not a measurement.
{"material": "amorphous Ge₄₄Zr₃₁Nb₁₈Si₇ oxide", "nominal_atomic_percent": {"Ge": 14.24, "Nb": 5.83, "O": 67.64, "Si": 2.27, "Zr": 10.03}, "how_its_cells_were_made": "The learned potential PET-MAD-S 1.6 cooled 6 melts of about 100 atoms (starting temperature 3500 to 4200 K) at 76 to 92 K/ps, with its pressure corrected to DFT's, to 45% of their starting temperature, and then to 300 K in a few ps. VASP, in r²SCAN+rVV10 without spin, then relaxed each glass's atoms and volume at 0 K. Springs kept the hot anions from pairing. So fast a quench leaves more disorder than a real glass has, and the composition may really crystallise or unmix.", "cell": "Number 2 of 6. One cell's values scatter about the glass's.", "atoms_in_the_cell": {"Ge": 14, "Nb": 6, "O": 67, "Si": 2, "Zr": 10}, "structure": {"method": "A learned potential's quench, last relaxed in r²SCAN+rVV10 by our DFT code.", "cubic_cell_side_angstrom": 11.11, "positions_angstrom": {"Ge": [[0.0, 4.88, 5.67], [0.84, 4.07, 0.41], [10.51, 1.11, 6.73], [5.73, 9.6, 0.79], [3.07, 5.01, 6.15], [2.25, 9.53, 5.35], [10.94, 10.82, 9.53], [1.76, 6.75, 1.75], [8.98, 3.69, 7.5], [4.0, 8.81, 2.83], [9.8, 6.34, 3.33], [10.56, 3.45, 3.04], [8.24, 0.04, 10.97], [4.48, 2.36, 7.43]], "Nb": [[1.49, 2.76, 8.63], [5.35, 2.22, 3.02], [7.95, 7.1, 11.06], [5.0, 5.8, 3.12], [4.54, 10.1, 7.71], [2.39, 6.02, 8.89]], "O": [[4.99, 5.78, 1.23], [4.41, 3.85, 2.72], [5.93, 3.28, 7.77], [5.58, 10.02, 2.51], [4.11, 0.88, 3.62], [4.17, 4.89, 9.65], [5.43, 7.69, 3.24], [1.87, 0.03, 4.7], [8.85, 10.44, 1.36], [0.87, 6.81, 8.11], [1.08, 4.42, 9.68], [3.09, 7.1, 2.8], [9.63, 7.79, 11.01], [0.9, 3.93, 2.24], [2.87, 7.51, 9.79], [8.34, 1.74, 10.8], [9.27, 1.97, 7.63], [8.13, 4.04, 6.02], [7.98, 5.44, 0.62], [4.33, 5.52, 4.93], [2.7, 9.99, 2.46], [0.47, 1.39, 9.51], [10.12, 6.22, 5.04], [4.32, 1.98, 1.06], [10.84, 3.4, 4.75], [7.41, 7.83, 5.18], [0.95, 9.41, 9.13], [10.11, 0.81, 5.11], [9.33, 4.74, 2.78], [6.36, 5.8, 7.13], [2.22, 2.88, 0.09], [10.72, 10.7, 7.6], [4.15, 9.91, 9.44], [3.47, 6.3, 7.33], [1.95, 1.31, 2.23], [6.93, 8.3, 1.04], [6.0, 9.03, 7.41], [10.76, 9.93, 3.07], [0.81, 8.62, 5.63], [10.55, 4.51, 7.29], [7.84, 10.48, 4.01], [9.19, 10.48, 9.67], [6.62, 5.26, 3.77], [6.08, 2.55, 4.67], [0.14, 6.89, 2.46], [2.07, 5.46, 0.62], [6.22, 3.76, 10.84], [4.05, 3.42, 6.07], [4.18, 8.79, 0.8], [3.28, 2.12, 8.69], [9.61, 2.13, 2.4], [8.22, 4.3, 8.92], [4.95, 0.73, 7.08], [6.93, 2.33, 2.05], [9.24, 7.97, 7.54], [8.87, 7.66, 2.69], [1.4, 8.2, 0.84], [2.15, 4.25, 7.55], [7.06, 6.89, 9.42], [3.73, 8.98, 4.63], [0.89, 2.03, 6.98], [2.75, 0.25, 10.98], [10.24, 3.8, 0.28], [6.52, 10.67, 10.79], [1.62, 5.36, 5.22], [0.3, 10.39, 0.15], [2.85, 9.73, 7.0]], "Si": [[2.78, 1.51, 0.82], [2.64, 0.29, 3.29]], "Zr": [[4.37, 4.06, 0.39], [8.3, 3.34, 0.8], [2.41, 9.43, 10.66], [0.01, 8.49, 7.45], [7.25, 8.72, 3.45], [6.27, 4.86, 9.06], [9.45, 0.25, 3.36], [7.35, 7.59, 7.12], [6.23, 4.34, 5.63], [10.59, 9.01, 1.36]]}}, "density": {"method": "The volume that VASP's r²SCAN+rVV10 gave after the learned potential's quench.", "known_error": "It was 4% from the measured density (root mean square) in 45 oxide glasses and dense films.", "g_per_cm3": 4.38}, "thermal_conductivity": {"method": "Calculated by the harmonic theory of Allen and Feldman, in r²SCAN+rVV10 without spin, by our plane-wave PAW DFT code. That relaxed the cell's atoms again at its volume, to 0.003 eV/Å, and found its force constants by perturbation theory, at 500 eV and Γ. They were interpolated to 4×4×4 wavevectors, with the long-ranged forces of the Born charges. A mode's diffusivity sums its couplings to the others by the heat flux, and we gave that sum's delta function a Gaussian's standard deviation of 1.1 meV, which is four spacings of the lower half of the modes. The modes have Bose–Einstein statistics, and the structure is frozen at every temperature. Anharmonicity, the long free paths of sound waves, any electrons' heat and a film's interfaces are left out.", "known_error": "It usually reads low, and it failed its check on films. For about 55 bulk oxide glasses at room temperature, it gave a median 0.8 of the measured value, and 0.65 to 1.1 for eight in ten. About a quarter of those were measured as diffusivities, which we multiplied by our own heat capacities. For 19 oxide and nitride films the median was 0.8 too, but that range was 0.5 to 1.6, and it predicted the changes between one laboratory's films no better than assuming none. In–Zn and In–Ga–Zn oxides read 0.45 to 0.75, and no oxide of Hf or Zr could be checked. Other temperatures are nearly unchecked, and the cold values can be much lower still, as Si₃N₄'s was at 100 K.", "at_300_k_w_per_m_k": 0.72, "along_x_y_and_z_at_300_k_w_per_m_k": [0.717, 0.756, 0.687], "by_temperature_w_per_m_k": {"100 K": 0.396, "150 K": 0.527, "200 K": 0.614, "250 K": 0.675, "300 K": 0.72, "400 K": 0.779, "500 K": 0.814, "600 K": 0.836}}, "dielectric_response": {"method": "Perturbation theory in r²SCAN+rVV10 by our DFT code, on a shifted 2×2×2 mesh, with the ions' part from the harmonic modes at Γ. One soft mode can dominate that part in a cell.", "known_error": "These weren't themselves checked against measurements. In 356 oxide cells both constants were a median 2% above those of a method in VASP, whose static constant erred by about 25% against measured oxides. That one was 1.6 to 1.8 times too high for five of nine films with much La or Zr, and only 0.4 to 0.6 of the four highest measured constants, those of Nb₂O₅, SrTa₂O₆, LaLuO₃ and a bismuth borate.", "electronic_dielectric_constant": 3.61, "static_dielectric_constant": 11.6, "mean_born_charges_e": {"Ge": 3.67, "Nb": 5.25, "O": -2.11, "Si": 3.53, "Zr": 5.15}}, "run_times": ["r²SCAN+rVV10 relaxation, perturbation theory with a field and Allen–Feldman sums in our DFT code (99 atoms): 500 s on 16 vCPUs (AMD EPYC)."]}